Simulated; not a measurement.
{"title": "Selective deposition: GaMe₃ [trimethylgallium] on a layer of the inhibitor SiMe₃(NMe₂) [(dimethylamino)trimethylsilane] on amorphous HfO₂ with 6.7 OH per nm²", "layer": {"each_molecule_binds_by": "SiMe₃(NMe₂) + H* → SiC₃H₉* + C₂H₇N", "note": "The layer is taken as given here, whether or not it would form and last at a process's temperature."}, "notation": "A star marks what is bound to the surface, and an inhibitor's group is written as its formula in square brackets.", "series": [{"series": "Selective deposition: GaMe₃ [trimethylgallium] on a layer of SiMe₃(NMe₂) [(dimethylamino)trimethylsilane] on each surface", "what_changes": "the surface"}, {"series": "Selective deposition: each precursor on a layer of SiMe₃(NMe₂) [(dimethylamino)trimethylsilane] on amorphous HfO₂ with 6.7 OH per nm²", "what_changes": "the precursor"}, {"series": "Selective deposition: GaMe₃ [trimethylgallium] on a layer of each inhibitor on amorphous HfO₂ with 6.7 OH per nm²", "what_changes": "the inhibitor"}], "method": {"slab": "The slab was cut from a glass that the learned potential PET-MAD-S 1.6 quenched from the melt, and that r²SCAN+rVV10 relaxed to zero stress. Its lower part is held, and carries three split water molecules. That potential placed the water, and annealed the slab, and r²SCAN+rVV10 then chose among several forms. Learned potentials proposed the layer's packing. For this record DFT relaxed all but the 49 held atoms of the slab's 141 (Hf₂₈Si₃C₉H₃₈O₆₃), in a periodic cell of 11.05 by 10.82 Å at 92° (1.19 nm²) that is 30 Å high. Those atoms and that height are the full layer's.", "dft": "Plane-wave PAW DFT, with a cutoff of 540 eV (around which the plane waves fade out), the Γ point alone, Gaussian smearing of 0.01 eV and a dipole correction. Each gas is one molecule in a box, at the same cutoff. Structures were converged on r²SCAN+rVV10's own forces, to 0.05 eV/Å, or at worst 0.1, unless a doubt says otherwise, by our optimiser, in which a learned potential only chooses the next point. Each energy is then a single point with a search for lower electronic states, magnetic ones included. The values in HSE06-D3(BJ), optB88-vdW, rev-vdW-DF2 and ωB97M-V are such single points on r²SCAN+rVV10's structures, and not those methods' own minima or saddles.", "search": "The structures were proposed by the potential PET-MAD (PET-MAD-S 1.6, learned from r²SCAN without spin), with D3(BJ) added. For binding, the whole precursor was dropped on the layer from up to 32 starts, and the lowest were briefly annealed with the layer. A reaction's own start counts as bound too, unless the potential's way in to it has a hump that would hinder it. A lower start behind such a hump is noted, or listed as a reaction if it binds by over 1.8 eV. Each search's energies count from the lowest, in DFT, of a few forms of the layer alone, among them any lower one that it had itself made. These reactions were searched, unless a note says otherwise: the sort that is fastest on the clean face and up to two others, at the roomiest places that the layer leaves, and the likeliest of a few sorts of attack on the inhibitor. For each, the precursor was lowered into the layer from up to 32 starts, held with its bonds half made, and annealed. The lowest structures were climbed to saddles, or scanned along those bonds. Where the top was low, the precursor was also drawn back out by stages, to look for a higher point on its way in. DFT then converged the best path's top and its products, but didn't follow the path between them. A saddle has a negative curvature in DFT along the reacting bonds, and may have soft unstable motions besides. Where none was reached, the top is a structure that springs held, without the springs' energy, which can lie above or below the true saddle. Where the way in has a top too, the values are for the one whose free energy at 500 K is estimated to be higher, and each rate takes whichever is higher by its own method and temperature. A second learned potential also annealed some of the best structures, and its structure is used where DFT found that clearly lower. A lower pose or path, or another reaction altogether, may exist.", "states": "All of these are r²SCAN+rVV10's, unless a key names another method. An atom's number is its place in the cell, and a bonded neighbour is any atom within about 1.3 times the sum of the covalent radii, which at a saddle can be a mere contact. Energies count from the surface before the step, with any arriving gas far away. A slab's gap and edges are those of the whole thin slab at its k-points, surface states and underside included, so they aren't the material's own. The dipole is the whole cell's, and is positive where its positive end is on top. The room above a site is the mean distance to the inhibitors' nearest heavy atom from points 1.5, 3 and 4.5 Å above it, each counted up to 6 Å. Positions are those of the precursor and the atoms that hold it, with the vacuum along +z.", "rates": "Rates are by transition-state theory, from each named method's energies on r²SCAN+rVV10's structures, with a value for each temperature. The spread is the range of the methods' logarithms. rev-vdW-DF2 and optB88-vdW are close kin, so their agreement shows little. Gases are ideal, with their translation, rigid rotation, symmetry number and spin. Calculated vibrations are r²SCAN+rVV10's harmonic ones, of the whole molecule and of the surface's light atoms that it engages. A small imaginary one counts as real, and any under 50 cm⁻¹ is raised to that. Estimated vibrations come from a rule of ours, which turns a gas's rigid motions into soft vibrations and is fitted to calculated ones, so their prefactors are only typical ones. On 919 calculated states, most of them outside that fit, it misses the free energy's thermal part by 12% on average (about 13-fold in a rate at 280 °C), and by far more with bulky ligands, so it's shifted to match a like calculated state where there is one. For a bulky precursor that is bonded or reacting on an insulator's layer, that shift instead comes from fits of ours to how tightly its structure is held, made on about 4,000 calculated states. With each face left out in turn, they miss those states' thermal part by 5% on average (about threefold in a rate at 250 °C). They're less sure in the most crowded states, and at a top that is no saddle. Every site is taken to cover 0.2 nm², to match the calculated one, to ignore its neighbours and to trap each molecule that strikes it while it's empty. Desorption follows from that by detailed balance. “At once” marks a constant over kT/h, about 10¹³ s⁻¹, where this theory fails and no spread is given. A reaction's rate is how fast an unreacted site is converted for good, if that were its only reaction. A product can fall back until its by-product leaves, or until a further step uses it up, which is assumed to take a second. Only the time that a site spends unreacted is counted, so a rate can exceed that step's. The rate includes the wait for a molecule, so it can't exceed the collisions, and methods that all reach that limit may still differ on the barrier. Tunnelling, other conformers and a weakly bound molecule's free gliding are left out, so the spread isn't the whole error. These are single steps on an ideal face, and not rates of growth."}, "known_errors": ["This method's transition states missed our check against measurements: r²SCAN+rVV10 put 18 of 19, mostly of small molecules on silicon and metals, lower against the gas than experiments do, and was off by 0.38 eV on average (76% of their mean size, or 3.7 decades in a rate at 250 °C), and rev-vdW-DF2 by 0.30 eV (59%). A second check judged r²SCAN+rVV10's mean errors by pass marks that we fixed beforehand. Its measurements are mostly of small molecules, and its desorptions mostly of weakly bound ones, near 200 K. The 55 free-energy barriers to desorption from metals were 22% off, mostly too high, which passes, but is no better than guessing one value for all (rev-vdW-DF2 was 30% off, mostly too low, and misses). Without Au and Ag r²SCAN+rVV10's error is 32%, which would miss. The 31 on bare oxides and graphite were 18% off, which passes (rev-vdW-DF2 was 29% off, and misses). The 20 prefactors of desorption were 1.5 decades off, mostly too high, which only just passes, but is no better than guessing one value for all. The 16 free-energy barriers to a first reaction on metals were 26% off, mostly too low, which misses (rev-vdW-DF2 was 26% off, mostly too low, and misses). The 14 free-energy barriers to a layer's decomposition on metals were 51% off, mostly too high, which misses, and is no better than guessing one value for all (rev-vdW-DF2 was 50% off, and misses). The worst was four times too high, in a perfect layer that left its fragments no free site, and 3 more layers gave no value. The 10 chances that a precursor reacts at a collision were 4.2 decades off, too high in 8, which misses, and is no better than guessing one value for all (rev-vdW-DF2 was 4.0 decades off, too high in 8, and misses). About half of those references are our estimates from the dose that saturates a face, whereas the calculation is for its best site. The 12 chances that H₂ or CH₄ reacts at a collision with a metal were 1.6 decades off, too high in 12, which passes (rev-vdW-DF2 was 1.0 decades off, too high in 10, and passes). The 43 full layers' densities were 27% off, which misses. On metals the outcome was right for 42 of 43 molecules that react on heating, and 18 of 27 that leave whole, which misses. Another 5 of its slowest cases hadn't ended. No rate was checked for a precursor of Mo, Ru or Hf, on a native oxide, or for any precursor on a layer.", "The layer is one packing in a small periodic cell, on an ideal slab, and a missing molecule repeats in every cell. A real layer has a range of gaps, and boundaries and dirt, and can spread aside to make room. A co-reactant can also change it, as by hydrolysing a silane's remaining ligands. So these numbers don't say whether a real film grows. No barrier in a layer has been checked against a measurement.", "Forty cases on layers were searched again, from another seed and with twice the effort. In r²SCAN+rVV10, 76 bound states moved by 0.06 eV on average (5% of the binding), and three were lower by 0.2 to 0.9 eV. 126 reactions' tops moved by 0.15 eV (13% of their mean distance from the gas's level): 12 were lower by 0.2 to 1.3 eV, and 14 higher by 0.2 to 1.0. So the fastest rate at 250 °C moved over a hundredfold on 17 of 75 faces. Both searches share their potentials and their rules for sites, and can miss the same path.", "Outside the rates, energies are electronic ones, extrapolated to no smearing, with no zero-point, thermal or entropy terms and no spin–orbit coupling. They hold for this slab and coverage, and the slab's size wasn't varied for this case.", "These are calculated steps on ideal slabs, and no forecast of whether or where a film grows, even where the methods agree. A rule that we built on such steps called 22 of 50 published cases of selective deposition rightly (44%), where always saying “no selectivity” gets 25."], "doubts": ["This is one patch of 1.2 nm² of one glass, whose sites differ from each other and from other patches'."], "on_the_full_layer": {"the_layer_alone": {"room_above_the_roomiest_site_Å": 3.7, "gap_eV": {"r²SCAN+rVV10": 4.37, "HSE06-D3(BJ)": 5.39}, "band_edges_from_the_vacuum_eV": {"r²SCAN+rVV10": {"highest_filled": -5.53, "lowest_empty": -1.16}, "HSE06-D3(BJ)": {"highest_filled": -6.22, "lowest_empty": -0.83}}, "dipole_e_Å": 0.61}, "binding": {"value": {"quantity": "adsorption energy of the whole precursor, which is negative where it binds", "eV": {"r²SCAN+rVV10": -0.8, "HSE06-D3(BJ)": -0.86, "optB88-vdW": -0.7, "rev-vdW-DF2": -0.41, "ωB97M-V": -0.91}, "agreement": "The slab's 5 methods with dispersion agree on the sign, and span 0.50 eV, or 62% of r²SCAN+rVV10's value."}, "held_by": "bonding of its Ga to the face's O", "shortest_distances_Å": {"its Ga to the face's O": 2.09}, "height_of_its_Ga_above_the_undisturbed_layer's_highest_heavy_atom_Å": -3.3, "bader_charge_of_the_bound_molecule_e": -0.06}, "reactions": [{"sort": "exchange of its Me with the face's O–H", "equation": "O–H* + GaMe₃ → O–GaMe₂* + CH₄"}, {"sort": "an attack across the Si–O bond that anchors the inhibitor", "equation": "O–[C₃H₉Si]* + GaMe₃ → O–GaMe₂* + [C₃H₉Si]Me", "outcome": "DFT converged a saddle, which in the learned potential leads from the whole precursor to the products. On the way in between the inhibitors, the potential found no hump that lay above both its own top of the reaction and a level 1.1 eV under the gas.", "values": [{"quantity": "energy of the saddle, from the layer and the gas apart", "eV": {"r²SCAN+rVV10": 1.67, "HSE06-D3(BJ)": 1.73, "optB88-vdW": 1.69, "rev-vdW-DF2": 1.87, "ωB97M-V": 1.66}, "agreement": "The slab's 5 methods with dispersion agree on the sign, and span 0.21 eV, or 13% of r²SCAN+rVV10's value."}, {"quantity": "barrier, from the bound precursor to the saddle", "eV": {"r²SCAN+rVV10": 2.48, "HSE06-D3(BJ)": 2.6, "optB88-vdW": 2.4, "rev-vdW-DF2": 2.28, "ωB97M-V": 2.57}, "agreement": "The slab's 5 methods with dispersion span 0.32 eV, or 13% of r²SCAN+rVV10's value."}, {"quantity": "reaction energy with all the products on the surface, from the layer and the gas apart", "eV": {"r²SCAN+rVV10": -0.32, "HSE06-D3(BJ)": -0.38, "optB88-vdW": -0.5, "rev-vdW-DF2": -0.27, "ωB97M-V": -0.31}, "agreement": "The slab's 5 methods with dispersion agree on the sign, and span 0.23 eV, or 72% of r²SCAN+rVV10's value."}, {"quantity": "reaction energy with its last product in the gas, from the layer and the gas apart", "eV": {"r²SCAN+rVV10": 0.16, "HSE06-D3(BJ)": 0.23, "optB88-vdW": 0.16, "rev-vdW-DF2": 0.17, "ωB97M-V": 0.23}, "agreement": "The slab's 5 methods with dispersion agree on the sign, and span 0.07 eV, or 44% of r²SCAN+rVV10's value."}], "states": [{"state": "the reaction's top", "energy_eV": 1.67, "lengths_Å": {"Si129–C143": 2.25, "Ga142–O102": 1.98, "Si129–O102": 1.93, "Ga142–C143": 2.13}, "height_of_its_Ga_above_the_undisturbed_layer's_highest_heavy_atom_Å": -1.7, "bonded_neighbours_Å": {"O102": "Si129 1.93, Ga142 1.98, Hf55 2.07", "Si129": "C130 1.89, C134 1.90, C138 1.93, C143 2.25, O102 1.93", "Ga142": "C147 1.97, C151 1.98, C143 2.13, O102 1.98", "C143": "H144 1.09, H145 1.09, H146 1.10, Ga142 2.13, Si129 2.25"}, "bader_charges_e": {"O102": -1.45, "Si129": 2.92, "Ga142": 1.43, "C143": -0.64}, "gap_eV": {"r²SCAN+rVV10": 4.36, "HSE06-D3(BJ)": 5.31}, "dipole_e_Å": 0.36}, {"state": "the products on the surface", "energy_eV": -0.32, "lengths_Å": {"Si129–C143": 1.88, "Ga142–O102": 1.8, "Si129–O102": 5.27, "Ga142–C143": 4.55}, "height_of_its_Ga_above_the_undisturbed_layer's_highest_heavy_atom_Å": -1.7, "bonded_neighbours_Å": {"O102": "Ga142 1.80, Hf55 1.97", "Si129": "C130 1.87, C134 1.87, C138 1.88, C143 1.88", "Ga142": "O102 1.80, C151 1.95, C147 1.96", "C143": "H146 1.09, H145 1.09, H144 1.09, Si129 1.88"}, "bader_charges_e": {"O102": -1.31, "Si129": 2.94, "Ga142": 1.46, "C143": -0.73}, "gap_eV": {"r²SCAN+rVV10": 4.36, "HSE06-D3(BJ)": 5.28}, "dipole_e_Å": 0.61}, {"state": "the surface without what leaves", "energy_eV": 0.16, "lengths_Å": {"Ga142–O102": 1.81}, "height_of_its_Ga_above_the_undisturbed_layer's_highest_heavy_atom_Å": -1.7, "bonded_neighbours_Å": {"O102": "Ga142 1.81, Hf55 1.97", "Ga142": "O102 1.81, C151 1.95, C147 1.96"}, "bader_charges_e": {"O102": -1.31, "Ga142": 1.47}, "gap_eV": {"r²SCAN+rVV10": 4.36, "HSE06-D3(BJ)": 5.32}, "dipole_e_Å": 0.62}]}], "not_searched": ["The clean face's reaction GaMe₃ → GaMe₂* + Me* wasn't searched here."], "rates": {"celsius": [150, 250, 350], "gas_pressure_Pa": 10, "log10_collisions_with_a_site_per_second": [4.4, 4.3, 4.3], "the_whole_molecule": {"vibrations": "estimated", "entropy_of_adsorption_J_per_mol_K_at_250_C_and_1_bar": -224, "desorption": {"log10_rate_constant_per_second": {"r²SCAN+rVV10": [11.9, "at once", "at once"], "rev-vdW-DF2": ["at once", "at once", "at once"], "optB88-vdW": ["at once", "at once", "at once"], "HSE06-D3(BJ)": [11.1, 12.8, "at once"], "ωB97M-V": [10.6, 12.4, "at once"]}}, "log10_share_of_sites_taken_if_it_did_not_react": {"r²SCAN+rVV10": [-7.5, -9.1, -10.1], "rev-vdW-DF2": [-12.1, -12.8, -13.3], "optB88-vdW": [-8.7, -10.0, -10.9], "HSE06-D3(BJ)": [-6.7, -8.5, -9.6], "ωB97M-V": [-6.2, -8.1, -9.3], "spread": [5.9, 4.7, 4.0]}}, "reactions": [{"equation": "O–H* + GaMe₃ → O–GaMe₂* + CH₄"}, {"equation": "O–[C₃H₉Si]* + GaMe₃ → O–GaMe₂* + [C₃H₉Si]Me, where the inhibitor's group is in square brackets", "vibrations": "estimated", "over_its_transition_state_from_the_bound_molecule": {"log10_prefactor_per_second_at_250_C": 12.8, "log10_rate_constant_per_second": {"r²SCAN+rVV10": [-16.5, -10.9, -7.1], "rev-vdW-DF2": [-14.2, -9.0, -5.5], "optB88-vdW": [-15.6, -10.1, -6.5], "HSE06-D3(BJ)": [-17.9, -12.1, -8.1], "ωB97M-V": [-17.6, -11.8, -7.8], "spread": [3.7, 3.1, 2.6]}}, "log10_rate_per_site_per_second_if_it_were_the_only_reaction": {"r²SCAN+rVV10": [-24.0, -20.0, -17.2], "rev-vdW-DF2": [-26.3, -21.9, -18.8], "optB88-vdW": [-24.2, -20.2, -17.4], "HSE06-D3(BJ)": [-24.7, -20.5, -17.7], "ωB97M-V": [-23.8, -19.8, -17.1], "spread": [2.5, 2.1, 1.7]}}]}}, "on_the_layer_with_one_molecule_missing": {"the_layer_alone": {"room_above_the_roomiest_site_Å": 4.4, "gap_eV": {"r²SCAN+rVV10": 4.33, "HSE06-D3(BJ)": 5.29}, "band_edges_from_the_vacuum_eV": {"r²SCAN+rVV10": {"highest_filled": -5.56, "lowest_empty": -1.23}, "HSE06-D3(BJ)": {"highest_filled": -6.25, "lowest_empty": -0.97}}, "dipole_e_Å": 0.58}, "binding": {"value": {"quantity": "adsorption energy of the whole precursor, which is negative where it binds", "eV": {"r²SCAN+rVV10": -1.1, "HSE06-D3(BJ)": -1.16, "optB88-vdW": -1.12, "rev-vdW-DF2": -0.83, "ωB97M-V": -1.13}, "agreement": "The slab's 5 methods with dispersion agree on the sign, and span 0.33 eV, or 30% of r²SCAN+rVV10's value."}, "held_by": "bonding of its Ga to the face's O", "shortest_distances_Å": {"its Ga to the face's O": 2.12}, "height_of_its_Ga_above_the_undisturbed_layer's_highest_heavy_atom_Å": -3.0, "bader_charge_of_the_bound_molecule_e": -0.06}, "reactions": [{"sort": "exchange of its Me with the face's O–H", "equation": "O–H* + GaMe₃ → O–GaMe₂* + CH₄", "outcome": "DFT converged a saddle, which in the learned potential leads from the whole precursor to the products. On the way in between the inhibitors, the potential found no hump that lay above both its own top of the reaction and a level 1.1 eV under the gas.", "values": [{"quantity": "energy of the saddle, from the layer and the gas apart", "eV": {"r²SCAN+rVV10": -0.77, "HSE06-D3(BJ)": -0.77, "optB88-vdW": -0.74, "rev-vdW-DF2": -0.51, "ωB97M-V": -0.6}, "agreement": "The slab's 5 methods with dispersion agree on the sign, and span 0.26 eV, or 34% of r²SCAN+rVV10's value."}, {"quantity": "barrier, from the bound precursor to the saddle", "eV": {"r²SCAN+rVV10": 0.33, "HSE06-D3(BJ)": 0.39, "optB88-vdW": 0.38, "rev-vdW-DF2": 0.32, "ωB97M-V": 0.53}, "agreement": "The slab's 5 methods with dispersion span 0.21 eV, or 64% of r²SCAN+rVV10's value."}, {"quantity": "that top less the same reaction's on the clean face, each from its own reactants apart, in its own cell and at its own best site, which needn't be the same one", "eV": {"r²SCAN+rVV10": -0.12, "HSE06-D3(BJ)": -0.18, "optB88-vdW": -0.22, "rev-vdW-DF2": -0.08, "ωB97M-V": -0.23}, "agreement": "The slab's 5 methods with dispersion agree on the sign, and span 0.15 eV, or 125% of r²SCAN+rVV10's value."}, {"quantity": "reaction energy with all the products on the surface, from the layer and the gas apart", "eV": {"r²SCAN+rVV10": -2.58, "HSE06-D3(BJ)": -2.67, "optB88-vdW": -2.61, "rev-vdW-DF2": -2.29, "ωB97M-V": -2.61}, "agreement": "The slab's 5 methods with dispersion agree on the sign, and span 0.38 eV, or 15% of r²SCAN+rVV10's value."}, {"quantity": "reaction energy with its last product in the gas, from the layer and the gas apart", "eV": {"r²SCAN+rVV10": -2.32, "HSE06-D3(BJ)": -2.36, "optB88-vdW": -2.3, "rev-vdW-DF2": -2.07, "ωB97M-V": -2.3}, "agreement": "The slab's 5 methods with dispersion agree on the sign, and span 0.29 eV, or 13% of r²SCAN+rVV10's value."}], "states": [{"state": "the reaction's top", "energy_eV": -0.77, "lengths_Å": {"H100–C135": 1.42, "Ga130–O77": 1.92, "O99–H100": 1.23, "Ga130–C135": 2.21, "H103–O99": 0.98, "O77–H103": 4.15}, "height_of_its_Ga_above_the_undisturbed_layer's_highest_heavy_atom_Å": -3.0, "bonded_neighbours_Å": {"O77": "Ga130 1.92, Hf73 2.04, Hf74 2.20", "O99": "H103 0.98, H100 1.23, Hf71 2.08", "H100": "O99 1.23", "H103": "O99 0.98", "Ga130": "O77 1.92, C131 1.97, C139 1.97, C135 2.21", "C135": "H138 1.09, H136 1.09, H137 1.10, Ga130 2.21"}, "bader_charges_e": {"O77": -1.36, "O99": -1.27, "H100": 0.48, "H103": 0.62, "Ga130": 1.48, "C135": -0.49}, "gap_eV": {"r²SCAN+rVV10": 4.35, "HSE06-D3(BJ)": 5.43}, "dipole_e_Å": 0.52}, {"state": "the products on the surface", "energy_eV": -2.58, "lengths_Å": {"H100–C135": 1.09, "Ga130–O77": 1.93, "O99–H100": 5.7, "Ga130–C135": 5.57, "H103–O99": 0.97, "O77–H103": 3.82}, "height_of_its_Ga_above_the_undisturbed_layer's_highest_heavy_atom_Å": -3.5, "bonded_neighbours_Å": {"O77": "Ga130 1.93, Hf73 2.04, Hf74 2.17", "O99": "H103 0.97, Ga130 2.00, Hf71 2.11", "H100": "C135 1.09", "H103": "O99 0.97", "Ga130": "O77 1.93, O99 2.00, C131 1.96, C139 1.96", "C135": "H136 1.09, H100 1.09, H138 1.09, H137 1.09"}, "bader_charges_e": {"O77": -1.36, "O99": -1.29, "H100": 0.0, "H103": 0.6, "Ga130": 1.56, "C135": -0.02}, "gap_eV": {"r²SCAN+rVV10": 4.29, "HSE06-D3(BJ)": 5.39}, "dipole_e_Å": 0.45}, {"state": "the surface without what leaves", "energy_eV": -2.32, "lengths_Å": {"Ga130–O77": 1.93, "H103–O99": 0.98, "O77–H103": 3.85}, "height_of_its_Ga_above_the_undisturbed_layer's_highest_heavy_atom_Å": -3.5, "bonded_neighbours_Å": {"O77": "Ga130 1.93, Hf73 2.04, Hf74 2.21", "O99": "H103 0.98, Ga130 2.01, Hf71 2.11", "H103": "O99 0.98", "Ga130": "O77 1.93, O99 2.01, C131 1.96, C139 1.97"}, "bader_charges_e": {"O77": -1.36, "O99": -1.3, "H103": 0.6, "Ga130": 1.55}, "gap_eV": {"r²SCAN+rVV10": 4.34, "HSE06-D3(BJ)": 5.4}, "dipole_e_Å": 0.48}], "positions_Å": {"the reaction's top": "Hf71 7.47 6.64 15.33; Hf73 7.56 10.98 15.18; Hf74 4.59 12.21 15.96; O77 6.25 11.01 16.74; O99 6.87 7.42 17.17; H100 7.38 8.38 17.75; H103 6.18 6.97 17.68; Ga130 6.36 10.19 18.48; C131 4.76 9.07 18.71; H132 3.99 9.64 19.23; H133 4.96 8.16 19.28; H134 4.39 8.81 17.72; C135 8.34 9.23 18.36; H136 8.77 10.18 18.03; H137 9.01 8.47 17.93; H138 8.49 9.16 19.44; C139 6.88 11.64 19.71; H140 7.66 12.26 19.26; H141 6.03 12.28 19.95; H142 7.27 11.24 20.65"}}, {"sort": "an attack across the Si–O bond that anchors the inhibitor", "equation": "O–[C₃H₉Si]* + GaMe₃ → O–GaMe₂* + [C₃H₉Si]Me", "outcome": "DFT converged a saddle, which in the learned potential leads from the whole precursor to the products. On the way in between the inhibitors, the potential found no hump that lay above both its own top of the reaction and a level 1.1 eV under the gas.", "values": [{"quantity": "energy of the saddle, from the layer and the gas apart", "eV": {"r²SCAN+rVV10": 1.22, "HSE06-D3(BJ)": 1.23, "optB88-vdW": 1.25, "rev-vdW-DF2": 1.4, "ωB97M-V": 1.27}, "agreement": "The slab's 5 methods with dispersion agree on the sign, and span 0.18 eV, or 15% of r²SCAN+rVV10's value."}, {"quantity": "barrier, from the bound precursor to the saddle", "eV": {"r²SCAN+rVV10": 2.31, "HSE06-D3(BJ)": 2.4, "optB88-vdW": 2.36, "rev-vdW-DF2": 2.23, "ωB97M-V": 2.41}, "agreement": "The slab's 5 methods with dispersion span 0.18 eV, or 8% of r²SCAN+rVV10's value."}, {"quantity": "reaction energy with all the products on the surface, from the layer and the gas apart", "eV": {"r²SCAN+rVV10": -0.26, "HSE06-D3(BJ)": -0.3, "optB88-vdW": -0.34, "rev-vdW-DF2": -0.16, "ωB97M-V": -0.2}, "agreement": "The slab's 5 methods with dispersion agree on the sign, and span 0.18 eV, or 69% of r²SCAN+rVV10's value."}, {"quantity": "reaction energy with its last product in the gas, from the layer and the gas apart", "eV": {"r²SCAN+rVV10": 0.21, "HSE06-D3(BJ)": 0.26, "optB88-vdW": 0.25, "rev-vdW-DF2": 0.24, "ωB97M-V": 0.3}, "agreement": "The slab's 5 methods with dispersion agree on the sign, and span 0.09 eV, or 43% of r²SCAN+rVV10's value."}], "states": [{"state": "the reaction's top", "energy_eV": 1.22, "lengths_Å": {"Si117–C131": 2.21, "Ga130–O102": 1.94, "Si117–O102": 1.94, "Ga130–C131": 2.17}, "height_of_its_Ga_above_the_undisturbed_layer's_highest_heavy_atom_Å": -1.9, "bonded_neighbours_Å": {"O102": "Si117 1.94, Ga130 1.94, Hf55 2.06", "Si117": "C126 1.89, C118 1.90, C122 1.92, C131 2.21, O102 1.94", "Ga130": "O102 1.94, C139 1.96, C135 1.98, C131 2.17", "C131": "H132 1.09, H133 1.09, H134 1.10, Ga130 2.17, Si117 2.21"}, "bader_charges_e": {"O102": -1.45, "Si117": 2.92, "Ga130": 1.46, "C131": -0.67}, "gap_eV": {"r²SCAN+rVV10": 4.28, "HSE06-D3(BJ)": 5.21}, "dipole_e_Å": 0.27}, {"state": "the products on the surface", "energy_eV": -0.26, "lengths_Å": {"Si117–C131": 1.87, "Ga130–O102": 1.84, "Si117–O102": 3.83, "Ga130–C131": 4.03}, "height_of_its_Ga_above_the_undisturbed_layer's_highest_heavy_atom_Å": -2.3, "bonded_neighbours_Å": {"O102": "Ga130 1.84, Hf55 1.96", "Si117": "C118 1.87, C131 1.87, C122 1.87, C126 1.88", "Ga130": "O102 1.84, O72 2.36, C139 1.95, C135 1.97", "C131": "H133 1.09, H134 1.09, H132 1.09, Si117 1.87"}, "bader_charges_e": {"O102": -1.3, "Si117": 2.94, "Ga130": 1.5, "C131": -0.73}, "gap_eV": {"r²SCAN+rVV10": 4.33, "HSE06-D3(BJ)": 5.41}, "dipole_e_Å": 0.38}, {"state": "the surface without what leaves", "energy_eV": 0.21, "lengths_Å": {"Ga130–O102": 1.83}, "height_of_its_Ga_above_the_undisturbed_layer's_highest_heavy_atom_Å": -2.2, "bonded_neighbours_Å": {"O102": "Ga130 1.83, Hf55 1.95", "Ga130": "O102 1.83, O72 2.36, C139 1.95, C135 1.96"}, "bader_charges_e": {"O102": -1.3, "Ga130": 1.5}, "gap_eV": {"r²SCAN+rVV10": 4.34, "HSE06-D3(BJ)": 5.4}, "dipole_e_Å": 0.42}]}], "not_searched": ["The clean face's reaction GaMe₃ → GaMe₂* + Me* wasn't searched here."], "rates": {"celsius": [150, 250, 350], "gas_pressure_Pa": 10, "log10_collisions_with_a_site_per_second": [4.4, 4.3, 4.3], "the_whole_molecule": {"vibrations": "estimated", "entropy_of_adsorption_J_per_mol_K_at_250_C_and_1_bar": -192, "desorption": {"log10_prefactor_per_second_at_250_C": 18.1, "arrhenius_activation_energy_eV_at_250_C": {"r²SCAN+rVV10": 0.97, "rev-vdW-DF2": 0.71, "optB88-vdW": 0.99, "HSE06-D3(BJ)": 1.04, "ωB97M-V": 1.01}, "log10_rate_constant_per_second": {"r²SCAN+rVV10": [6.5, 8.7, 10.2], "rev-vdW-DF2": [9.7, 11.3, 12.4], "optB88-vdW": [6.3, 8.6, 10.1], "HSE06-D3(BJ)": [5.7, 8.1, 9.7], "ωB97M-V": [6.1, 8.4, 10.0], "spread": [4.0, 3.2, 2.7]}}, "log10_share_of_sites_taken_if_it_did_not_react": {"r²SCAN+rVV10": [-2.1, -4.4, -5.9], "rev-vdW-DF2": [-5.3, -7.0, -8.1], "optB88-vdW": [-1.9, -4.3, -5.8], "HSE06-D3(BJ)": [-1.4, -3.8, -5.4], "ωB97M-V": [-1.7, -4.1, -5.7], "spread": [3.9, 3.2, 2.7]}}, "reactions": [{"equation": "O–H* + GaMe₃ → O–GaMe₂* + CH₄", "vibrations": "calculated and estimated", "over_its_transition_state_from_the_bound_molecule": {"log10_prefactor_per_second_at_250_C": 11.7, "arrhenius_activation_energy_eV_at_250_C": {"r²SCAN+rVV10": 0.22, "rev-vdW-DF2": 0.21, "optB88-vdW": 0.27, "HSE06-D3(BJ)": 0.28, "ωB97M-V": 0.42}, "log10_rate_constant_per_second": {"r²SCAN+rVV10": [9.0, 9.5, 9.9], "rev-vdW-DF2": [9.2, 9.6, 10.0], "optB88-vdW": [8.5, 9.1, 9.5], "HSE06-D3(BJ)": [8.3, 9.0, 9.4], "ωB97M-V": [6.7, 7.6, 8.3], "spread": [2.5, 2.0, 1.7]}}, "log10_reverse_rate_constant_per_second": {"r²SCAN+rVV10": [-8.2, -4.3, -1.7], "rev-vdW-DF2": [-7.8, -4.0, -1.4], "optB88-vdW": [-8.9, -4.9, -2.2], "HSE06-D3(BJ)": [-9.2, -5.1, -2.4], "ωB97M-V": [-10.4, -6.2, -3.2], "spread": [2.6, 2.2, 1.8]}, "desorption_of_its_by_product": {"log10_rate_constant_per_second": {"r²SCAN+rVV10": ["at once", "at once", "at once"], "rev-vdW-DF2": ["at once", "at once", "at once"], "optB88-vdW": [12.5, 13.0, "at once"], "HSE06-D3(BJ)": [12.5, 13.0, "at once"], "ωB97M-V": [12.5, 13.0, "at once"]}}, "log10_chance_that_a_colliding_molecule_reacts_before_it_leaves": {"r²SCAN+rVV10": [0.0, -0.1, -0.5], "rev-vdW-DF2": [-0.7, -1.7, -2.4], "optB88-vdW": [0.0, -0.1, -0.7], "HSE06-D3(BJ)": [0.0, -0.1, -0.5], "ωB97M-V": [-0.1, -0.8, -1.7], "spread": [0.7, 1.6, 1.9]}, "log10_rate_per_site_per_second_if_it_were_the_only_reaction": {"r²SCAN+rVV10": [4.4, 4.3, 3.8], "rev-vdW-DF2": [3.7, 2.6, 1.9], "optB88-vdW": [4.4, 4.2, 3.6], "HSE06-D3(BJ)": [4.4, 4.3, 3.8], "ωB97M-V": [4.3, 3.5, 2.6], "spread": [0.7, 1.7, 1.9]}}, {"equation": "O–[C₃H₉Si]* + GaMe₃ → O–GaMe₂* + [C₃H₉Si]Me, where the inhibitor's group is in square brackets", "vibrations": "estimated", "over_its_transition_state_from_the_bound_molecule": {"log10_prefactor_per_second_at_250_C": 11.7, "log10_rate_constant_per_second": {"r²SCAN+rVV10": [-15.8, -10.5, -7.0], "rev-vdW-DF2": [-14.8, -9.7, -6.3], "optB88-vdW": [-16.3, -11.0, -7.3], "HSE06-D3(BJ)": [-16.8, -11.3, -7.6], "ωB97M-V": [-16.9, -11.4, -7.7], "spread": [2.1, 1.7, 1.4]}}, "log10_rate_per_site_per_second_if_it_were_the_only_reaction": {"r²SCAN+rVV10": [-17.9, -15.0, -12.9], "rev-vdW-DF2": [-20.1, -16.7, -14.4], "optB88-vdW": [-18.3, -15.2, -13.2], "HSE06-D3(BJ)": [-18.1, -15.1, -13.1], "ωB97M-V": [-18.6, -15.5, -13.4], "spread": [2.2, 1.7, 1.5]}}]}}, "run_times": ["annealing of the layer with the learned potential PET-MAD and D3(BJ), 2 runs (129 to 141 atoms): 707 to 1,006 s each on 16 vCPUs (AMD EPYC).", "search for the precursor's poses on the layer with the learned potential PET-MAD and D3(BJ), 2 runs (142 to 154 atoms): 772 to 824 s each on 16 vCPUs (AMD EPYC).", "search for the precursor's reaction in the layer with the learned potential PET-MAD and D3(BJ), 4 runs (142 to 154 atoms): 2,572 to 3,827 s each on 16 vCPUs (AMD EPYC).", "r²SCAN+rVV10 relaxation of a molecule in the DFT code, with the learned potential PET-MAD choosing the steps, 4 runs (5 to 17 atoms): 27 to 54 s each on 8 vCPUs (AMD EPYC, Intel Xeon).", "r²SCAN+rVV10 single point of a molecule in the DFT code, with a search for lower electronic states, 4 runs (5 to 17 atoms): 23 to 58 s each on 8 vCPUs (AMD EPYC, Intel Xeon).", "r²SCAN+rVV10 relaxation, with the learned potential PET-MAD choosing the steps, 18 runs (125 to 154 atoms): 34 to 347 s each on 16 vCPUs (AMD EPYC, Intel Xeon).", "anneals by molecular dynamics, and relaxations with a learned potential, and not DFT, 6 runs (142 to 154 atoms): 121 to 158 s each on one shared H100.", "r²SCAN+rVV10 single point, with a search for lower electronic states, 16 runs (125 to 154 atoms): 132 to 397 s each on 16 vCPUs (AMD EPYC, Intel Xeon).", "r²SCAN+rVV10 search for a saddle in the DFT code, with the learned potential PET-MAD choosing the steps, 5 runs (142 to 154 atoms): 106 to 298 s each on 16 vCPUs (AMD EPYC, Intel Xeon).", "rev-vdW-DF2 single point, with a search for lower electronic states, 2 runs (129 to 141 atoms): 79 to 98 s each on 16 vCPUs (AMD EPYC).", "optB88-vdW single point, with a search for lower electronic states, 2 runs (129 to 141 atoms): 93 to 97 s each on 16 vCPUs (AMD EPYC).", "HSE06-D3(BJ) single point, with a search for lower electronic states, 2 runs (129 to 141 atoms): 19 to 20 s each on one H200.", "ωB97M-V single point, with a search for lower electronic states (141 atoms): 46 s on one H100.", "rev-vdW-DF2 single point of a molecule in the DFT code, with a search for lower electronic states, 4 runs (5 to 17 atoms): 16 to 27 s each on 8 vCPUs (AMD EPYC).", "optB88-vdW single point of a molecule in the DFT code, with a search for lower electronic states, 4 runs (5 to 17 atoms): 17 to 29 s each on 8 vCPUs (AMD EPYC).", "HSE06-D3(BJ) single point of a molecule in the DFT code, with a search for lower electronic states, 4 runs (5 to 17 atoms): 14 to 38 s each on 8 vCPUs (AMD EPYC).", "ωB97M-V single point of a molecule in the DFT code, with a search for lower electronic states, 4 runs (5 to 17 atoms): 60 to 86 s each on 8 vCPUs (AMD EPYC).", "rev-vdW-DF2 single points on 7 structures in the DFT code, with a search for lower electronic states, 2 runs (142 to 154 atoms): 507 to 560 s each on 16 vCPUs (AMD EPYC).", "optB88-vdW single points on 7 structures in the DFT code, with a search for lower electronic states, 2 runs (142 to 154 atoms): 412 to 1,649 s each on 16 vCPUs (AMD EPYC, Intel Xeon).", "HSE06-D3(BJ) single points on 7 structures in the DFT code, with a search for lower electronic states, 2 runs (142 to 154 atoms): 5,952 to 6,404 s each on 16 vCPUs (Intel Xeon).", "ωB97M-V single points on 7 structures in the DFT code, with a search for lower electronic states, 2 runs (142 to 154 atoms): 15,607 to 30,765 s each on 16 vCPUs (AMD EPYC, Intel Xeon).", "r²SCAN+rVV10 force constants by finite differences in the DFT code, 6 runs (129 to 154 atoms): 433 to 2,832 s each on 16 vCPUs (AMD EPYC, Intel Xeon).", "r²SCAN+rVV10 force constants by finite differences in the DFT code (13 atoms): 1,947 s on 8 vCPUs (Intel Xeon).", "ωB97M-V single point, with a search for lower electronic states (129 atoms): 46 s on one H200."]}